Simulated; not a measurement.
{"formula": "CdZnS2", "space_group": "Pmc2_1", "property": "electric field gradients and quadrupole couplings", "method": {"name": "r²SCAN", "program": "dft", "known_error": "In our tests on 74 crystals, 83 quadrupole couplings of various elements lay typically 10% from the measured ones, and within 25% four times in five, though small ones can be far off."}, "notes": ["The gradients are for atoms at rest. Vzz is the tensor's principal value of largest size. A coupling is the size of eQVzz/h, for the isotope's tabulated quadrupole moment Q (Stone, IAEA, INDC(NDS)-0833, 2021). A site's number counts its element's sites in the structure's order.", "The remaining notes are on the crystal's structure and ground state.", "The gap in r²SCAN is typically 20 to 30% too narrow, by our tests."], "structure": {"cell": {"a": 3.951, "b": 6.937, "c": 6.517}, "sites": [["Cd", "2a", 0, 0.1717, 0], ["Zn", "2b", 0.5, 0.3381, 0.4962], ["S", "2a", 0, 0.1804, 0.3904], ["S", "2b", 0.5, 0.3532, 0.8548]], "relaxed_in": "r²SCAN", "starting_structure": "a calculated one from the Alexandria database"}, "values": {"sites": {"Cd": {"Vzz_1e21_V_per_m2": -2.55, "asymmetry": 0.01}, "Zn": {"Vzz_1e21_V_per_m2": 0.87, "asymmetry": 0.67, "Vzz_axis": "at 60° to its shortest bond (to S)", "isotope": "67Zn", "quadrupole_coupling_size_MHz": 2.55, "highest_NQR_line_MHz": 0.714}, "S1": {"Vzz_1e21_V_per_m2": 0.99, "asymmetry": 0.28, "isotope": "33S", "quadrupole_coupling_size_MHz": 1.67, "highest_NQR_line_MHz": 0.846}, "S2": {"Vzz_1e21_V_per_m2": -2.0, "asymmetry": 0.33, "isotope": "33S", "quadrupole_coupling_size_MHz": 3.35, "highest_NQR_line_MHz": 1.7}}}, "ground_state": {"method": "r²SCAN", "program": "dft", "energy_above_hull_meV_per_atom": 13, "magnetic_order": "none"}, "run_times": {"this_property": ["r²SCAN single point with electric field gradients (8 atoms, 224 k-points): 9 s on 4 vCPUs (AMD EPYC)."]}}